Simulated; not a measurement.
{"formula": "DyBi2O4I", "space_group": "P4/mmm", "property": "point defect", "of": {"defect": "Bi vacancy"}, "method": {"name": "r²SCAN supercell at one k-point, searched from several starting structures in PBEsol, corrected for its size, and set against HSE06's band edges", "program": "VASP 6.6.1, with our DFT code for the band edges and the permittivity, and pydefect 0.10.1 for the correction", "known_error": "This sort of defect wasn't checked systematically, but donors' levels deeper than 0.1 eV were 0.4 eV from measured ones on average, and anion vacancies' 0.6 eV, and localised holes were up to 0.8 eV too deep; formation energies were 0.5 eV off for Schottky and Frenkel pairs, nearly all in halides, and a like calculation of neutral oxygen vacancies was 0.8 eV off."}, "notes": ["Charges from +3 to −3 were calculated, in a supercell of 64 atoms whose images lie 11.1 Å apart. There, at one mean-value k-point, away from Γ, VASP relaxed 42 defect structures with PBEsol, and then, with r²SCAN, the best at each charge that the defect held. A relaxation stops, often at its first step in the second functional, once it is predicted to gain under 4 meV more in the first or 8 meV in the second, and that gain is counted. One that runs out of steps may have up to 50 meV left. The size correction (after Kumagai and Oba) uses a static permittivity of 18 to 29 by axis.", "The competing phases have Dy only as trivalent, so a real phase with another valence could raise the defect's least cost.", "At a charge of −1 or above, the vacancy's holes can bond the anions around it in many ways. So further starting structures brought those anions together, or moved one towards the empty site. The most promising new structures, if any, were also relaxed in r²SCAN, and count where it finds them clearly lower. A still lower one isn't ruled out.", "The remaining notes are on the crystal's structure and ground state.", "Dy is calculated as trivalent, with its 4f electrons held in the core, so their moment and levels are left out. Its PAW file is pslibrary's, regenerated with an added f projector that was set by agreement with VASP.", "The gap in r²SCAN is typically 20 to 30% too narrow, by our tests.", "With spin–orbit coupling a gap in r²SCAN is usually too narrow, so it needn't be nearer the real one than the gap without.", "The ground state's values with spin–orbit coupling are our DFT code's without it, plus the changes that VASP finds in r²SCAN, since our DFT code can't add it with our PAW files that hold 4f electrons in the core."], "caution": "Some of these results are doubtful; see the notes after them.", "values": {"host_band_gap_eV": 2.17, "stable_charges": [1, -2, -3], "further_charges_may_be_stable": true, "transition_levels": [{"charges": "+1/-2", "above_valence_band_eV": 0.5, "below_conduction_band_eV": 1.67}, {"charges": "-2/-3", "above_valence_band_eV": 0.52, "below_conduction_band_eV": 1.65, "kind": "hole localised at the defect"}], "formation_energy_with_fermi_level_at_valence_band_top_eV": {"+3": 4.36, "+1": 4.02, "0": 4.54, "-1": 5.45, "-2": 5.53, "-3": 6.05}, "formation_energy_with_fermi_level_in_mid_gap_eV": 2.8, "growth_for_these_energies": {"favours_the_defect": "most", "chemical_potentials_from_elements_at_0_K_eV": {"Bi": -1.64}, "in_equilibrium_with": ["I₂ gas at 1000 K and 1 bar", "O₂ gas at 1000 K and 1 bar", "solid Dy₂O₃ from the Materials Project"]}, "opposite_growth": {"chemical_potentials_from_elements_at_0_K_eV": {"Bi": 0.0}, "in_equilibrium_with": ["elemental Bi"], "adds_to_formation_energy_eV": 1.64}, "unpaired_electrons": {"+1": 2, "-2": 1, "-3": 0}, "capture_of_a_carrier": {"charge_before": -2, "captures": "electron", "zero_phonon_line_eV": 1.65, "relaxation_energy_eV": 0.93, "mean_phonon_energy_meV": 43, "huang_rhys_factor": 21.7, "classical_barrier_to_nonradiative_capture_eV": 0.14, "emission_peak_if_radiative_eV": 0.71, "emission_width_at_300_K_eV": 0.57}}, "structure": {"cell": {"a": 3.907, "c": 9.677}, "sites": [["Dy", "1a", 0, 0, 0], ["Bi", "2h", 0.5, 0.5, 0.2543], ["O", "4i", 0, 0.5, 0.1414], ["I", "1b", 0, 0, 0.5]], "relaxed_in": "r²SCAN", "starting_structure": "a measured one from the Crystallography Open Database"}, "ground_state": {"method": "r²SCAN", "program": "our DFT code", "energy_above_hull_meV_per_atom": 0, "magnetic_order_without_4f_moments": "none"}, "notes_on_the_results": {"notes": ["Aligned by the mean electrostatic potential, HSE06's valence-band top lies 0.35 eV below r²SCAN's, and its conduction-band bottom 0.10 eV above r²SCAN's, whose gap is 1.72 eV with the supercell's settings. These values leave out spin–orbit coupling, which narrows the ground state's gap by 0.36 eV. The 4f electrons of Dy are held in the core, so any band edge, level or trapping that they would bring is left out. Unless it is said below, a deep level stays put while those edges move, so its depth changes by that edge's shift.", "The level (+1/−2) takes more than one electron at once (negative U), and there the charge 0 lies 0.02 eV higher and −1 lies 0.43 eV higher. At the level (−2/−3) the hole is localised on a single O (one with 1 Bi and 2 Dy neighbours). Its energy is taken from the orbital that it empties, in the distorted cell with that orbital filled, since r²SCAN would spread it out, and moves with the valence-band top from r²SCAN to HSE06.", "At a charge of −3, its 4 nearest O (at first 2.24 Å away) move about 0.3 Å outwards. At a charge of +1, with two unpaired electrons and 88% of the atoms' spin on two O, one O atom nearby moves 1.4 Å towards the site, and then has 1 O at 1.24 Å, while one other O atom moves 0.8 Å towards the site. At a charge of −2 the defect has the localised hole. 67% of its orbital is on one O, with 8% on another O nearby. The first O's bond to Bi, of 2.09 Å, lengthens by 0.16 Å, and its 2 bonds to Dy, of 2.23 Å, lengthen by 0.13 Å.", "At a charge of +3 it or the atoms near it can rearrange, but the best such structure that was found misses being stable by 0.34 eV where it comes nearest: one O atom nearby moves 1.5 Å towards the site, and then has 1 O at 1.35 Å, while one other O atom moves 1.5 Å towards the site, and 4 atoms have between them formed 2 O–O bonds of 1.35 Å.", "At a charge of −2 the defect can capture an electron from the conduction-band bottom, which frees 1.65 eV. The atoms then move, by 3.3 amu^½ Å in mass-weighted distance, and give 0.93 eV to phonons, so the emission peaks at 0.71 eV. Of that relaxation, 0.27 eV is the correction for the cell's size, mostly for the ions' polarisation beyond it. The motion and its forces are only those within the cell. By the forces that set off that motion, the phonons' mean energy is 43 meV, and so the Huang–Rhys factor is 22. That makes the band 0.47 eV wide at half its height in the cold, and 0.57 eV at 300 K. The two states' parabolas cross 0.14 eV up, which is the classical barrier to capture without light. Any error in HSE06's gap passes into these energies. Stiff modes rule the phonons' mean energy, so the Huang–Rhys factor is a lower bound. In our tests in GaN, this method's emission peaks were 0.15 to 0.9 eV too low.", "These further numbers aren't settled. A state at a charge of +2 isn't counted, since this method can't put a further, loosely held hole on the same footing as the trapped first one. If it is counted, then by r²SCAN's own states, at +3, +2, +1, 0, −1, −2 and −3, without the trapped one, (+2/+1) lies 0.09 eV above the valence-band top.", "I₂ and O₂ are taken as no richer than at 1000 K and 1 bar, and all else is at 0 K. With the Fermi level less than 0.15 eV below the conduction-band bottom its energy is below zero, so it would form until it had pushed the Fermi level back.", "The size correction reaches 1.7 eV, so the energy at a charge of −3 is less sure. Each charge's spin was chosen at a k-point that splits degenerate levels, and in PBEsol unless another came close there, so a higher one may be the true one. Only the nearest neighbours are listed, so longer bonds may be left out.", "The remaining notes are on the crystal's structure and ground state.", "The ground state's band edges weren't searched for again with spin–orbit coupling, so its gap with that may be too wide."]}, "run_times": {"this_property": ["Our DFT code, r²SCAN single point, 2 runs (8 atoms): 6 s (64 k-points) and 8 s (256 k-points) on 4 vCPUs (AMD EPYC).", "Our DFT code, HSE06 single point with band energies (8 atoms, 64 k-points, bands at 1 k-point): 21 s on 16 vCPUs (AMD EPYC).", "Our DFT code, r²SCAN single point with band energies (8 atoms, 128 k-points, bands at 4 k-points): 7 s on 4 vCPUs (AMD EPYC).", "Our DFT code, r²SCAN DFPT Γ-point phonons, permittivity and Born charges with their ground state (8 atoms, 100 k-points, 400-point k-mesh for the field's response in a reduced basis, 864-point k-mesh for the sum of the electric susceptibility): 1.9 min on 16 vCPUs (AMD EPYC).", "pydefect, finite-size charge corrections, 51 runs: 2 to 5 s each on 4 vCPUs, summing to 2.5 min.", "Its runs, timed or not, include those on the perfect crystal, and any on an element, but not those behind its hull of competing phases."]}}